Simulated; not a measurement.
{"formula": "TiMnRuSn", "space_group": "I-4m2", "property": "Mössbauer parameters", "of": {"nucleus": "99Ru"}, "method": {"name": "r²SCAN", "program": "dft", "known_error": "In our tests its isomer shifts missed 11 measured ones by 0.06 mm/s on average, of a range of 1.9."}, "notes": ["The parameters are for atoms at rest. Velocities are for the γ ray of 89.4 keV. The coupling is eQVzz, for the excited level's tabulated quadrupole moment Q of +231 mb (Stone, IAEA, INDC(NDS)-0833, 2021).", "The hyperfine field rests on the calculated magnetic order, leaves out its orbital and dipolar parts, which can be as large, and isn't given as a value. In our tests on two oxides, with parallel spins, it was 0.9 and 2.9 times the measured one.", "The isomer shift is against Ru metal, from the density at the nucleus by a straight line that is fitted to the measured shifts of 11 sites. Four of those are complex ions, which we calculated in salts of our own choice. We haven't compared this nucleus's calculated couplings with measured ones.", "Spin–orbit coupling is left out, which can move the gradients at and beside Sn. In our tests it moved some heavy elements' by next to nothing, and Bi's in Bi₂Se₃ by over half.", "The gradients are those of the magnetic state, whose order, uneven filling of the orbitals or slight distortion can give a site a gradient or an asymmetry that the structure's symmetry forbids.", "The remaining notes are on the crystal's structure and ground state.", "r²SCAN can choose the wrong magnetic order, or give one to a crystal that really has none."], "caution": "The crystal's structure or ground state is in some doubt; see the notes after the results.", "structure": {"cell": {"a": 4.564, "c": 6.072}, "sites": [["Ti", "2a", 0, 0, 0], ["Mn", "2c", 0, 0.5, 0.25], ["Ru", "2d", 0, 0.5, 0.75], ["Sn", "2b", 0, 0, 0.5]], "relaxed_in": "r²SCAN", "starting_structure": "a calculated one from the Open Quantum Materials Database"}, "values": {"sites": {"Ru": {"isomer_shift_mm_per_s": -0.38, "quadrupole_coupling_mm_per_s": 0.01, "Vzz_1e21_V_per_m2": 0.068, "asymmetry": 0, "Vzz_axis": "along c (towards a neighbouring Mn)", "contact_hyperfine_field_T": null}}}, "ground_state": {"method": "r²SCAN", "program": "dft", "energy_above_hull_meV_per_atom": 78, "magnetic_order": "antiferromagnetic"}, "notes_on_the_results": {"notes": ["At Ru the calculation gives a contact hyperfine field of zero.", "By Löwdin's projections, Ru's d orbitals hold 7.60 electrons, and dxy + dx²−y² − (dxz + dyz)/2 − dz² is +0.03, with z along the axis of Vzz. These counts move charge from anions to cations, so they compare only between sites with like neighbours, and to about 0.03 electron. A positive imbalance makes Vzz more positive, but uneven p orbitals, which aren't counted, often outweigh it.", "The remaining notes are on the crystal's structure and ground state.", "The crystal's relaxation began in space group F-43m with 4 atoms in the primitive cell, and didn't keep that symmetry.", "Calculated moments can open a gap as narrow as this crystal's in one that is really a metal, as r²SCAN's do in TaSe₂, though a real gap may also be wider."]}, "run_times": {"this_property": ["r²SCAN single point with electric field gradients (16 atoms, 864 k-points, spin-polarised): 47 s on 16 vCPUs (AMD EPYC).", "r²SCAN single point (16 atoms, 864 k-points, spin-polarised): 64 s on 16 vCPUs (AMD EPYC).", "Together these used 30 vCPU-minutes."]}}